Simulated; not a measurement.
{"material": "amorphous SiO₂/largely crystalline HfO₂ with an oxide layer of 75% Dy and 25% Ce", "family": "dipole layers between amorphous silica and largely crystalline hafnia", "design": {"dopant": "Ce", "codopant": "Dy", "share": 75}, "added_cations_1e14_per_cm2": {"Ce": 1.81, "Dy": 5.44}, "method": "Learned potentials made this structure. NEP89 quenched the two films, and PET-MAD relaxed them, and then, with every mass set to 25 u, melted the middle of the stack at 5000 K, held it at 3200 K for 4.5 ps, cooled it to 1400 K in 9 ps and then to 100 K, and relaxed it. r²SCAN in our DFT code at 500 eV (PAW, Γ point, dipole correction) then relaxed it for up to 12 steps, towards 0.12 eV/Å. Atoms tagged 0 stayed where the potentials put them, and those tagged 2 moved as one body. The undoped stacks' and crystalline oxides' values were calculated beforehand in our DFT code, with the same PAW files. A threshold shift is the vacuum step of a blank, which is the same stack with a layer of HfO₂, less this stack's. The learned potential is poor for open 4f shells, so it melted Y in place of Dy, and only the DFT relaxation tells the two apart. There Dy is trivalent, with its 4f electrons held in the core, so their levels are left out of the gap.", "check_against_measurements": "This method missed its check: for six elements, differences between mean shifts were 0.32 V off, where 0.25 was allowed and predicting no change gives 0.44. That supports a large change's direction, and not its size. The other quantities are unchecked. No measured shift was compared for Ce. Measured with Dy alone, in other stacks: about −0.25 V from a 1 nm cap, of which an unknown share reached the interface (Van Elshocht et al., Journal of Vacuum Science and Technology B 27, 209, 2009).", "limits": "There is no silicon channel, gate metal or fixed charge, and the layer was put at the interface by hand. The potentials have no explicit long-range electrostatics. PET-MAD's energies favour large dipoles more than r²SCAN's do, so it probably exaggerates differences between layers. The slab's free faces can set its gap. The melt's height is fixed by an assumed volume for each oxide, which the added thickness mostly repeats.", "note": "This is one small glass. Its step scatters from glass to glass by 0.6 to 1.2 V, depending on the layer, so only the mean of many is a prediction. A state's shares are as our DFT code divides it among the atoms, and another division would give other shares.", "caution": "Some of these results are doubtful; see the notes after them.", "zero_of_the_shifts": "The blank only adds HfO₂ to HfO₂, which should shift nothing, yet its vacuum step lies 0.26 ± 0.05 V from that of the stack with no layer, for an unknown cause. So the zero of these shifts is unsure by about that much, and those from the blank were mostly more negative than the measured ones.", "threshold_shift_of_all_cells_V": {"mean": -0.515, "standard_error": 0.065, "cells": 123, "mean_from_the_stack_with_no_layer": -0.246}, "r2SCAN": {"vacuum_step_hafnia_less_silica_eV": 0.627, "slab_gap_eV": 1.601, "highest_filled_state_shares": {"Si": 0.0, "O": 0.94, "Hf": 0.06, "Dy": 0.0, "Ce": 0.0}, "lowest_empty_state_shares": {"Si": 0.0, "O": 0.04, "Hf": 0.0, "Dy": 0.0, "Ce": 0.96}, "threshold_shift_V": -1.023, "largest_force_left_eV_per_angstrom": 0.103, "dopants": {"Ce": {"effective_coordination_number": 4.04, "oxygen_bond_angstrom": 2.149, "share_of_its_oxygens_on_Si": 0.33, "share_of_its_oxygens_on_Hf": 0.56}, "Dy": {"effective_coordination_number": 5.52, "oxygen_bond_angstrom": 2.261, "share_of_its_oxygens_on_Si": 0.42, "share_of_its_oxygens_on_Hf": 0.54}}, "Si_O_Si_bridges": 41, "oxygens_on_one_Si": 14, "O_O_bonds": 0}, "structure_from_the_learned_potentials": {"cell_angstrom": [10.5, 10.5, 30.0], "elements": "Si O O Si Si Si Si O O Si Si O Si O O O O O O Si O O Si O O O O Si O Si O Si O O O O O O Si O O O Si O Si O Si Si O Si O Si Si O O Si O O O O O O O Si O Si O O O O O O O O O O Hf O O O O O O Hf Hf O Hf Hf Hf Hf O Hf O O Hf Hf Hf O O O O O O Hf Hf O O O O O O O Hf O O Hf O O O O O Hf O Hf O O O O O O O Hf O Hf O Hf Hf O O O Hf O Hf Hf O Dy O O O O O Ce O O Dy O Dy Dy Dy Dy O Ce O O O", "tags": "111001111100101010001101100110101000101010111000011100101001101101110101111211211211111112111211211121221121112122111221211122121221121121112211111111111111111111111", "positions_angstrom": [[8.315, 8.848, 17.291], [4.914, 4.653, 10.66], [1.318, 8.645, 10.61], [3.596, 3.694, 6.537], [5.059, 10.08, 8.357], [8.063, 2.985, 12.006], [5.199, 4.286, 12.217], [5.668, 0.784, 11.529], [9.317, 3.377, 12.962], [2.916, 2.298, 11.869], [6.963, 6.134, 8.124], [6.933, 4.547, 8.415], [10.322, 9.188, 10.774], [4.485, 0.013, 5.146], [10.103, 9.709, 12.321], [4.47, 0.942, 7.66], [1.426, 2.599, 12.423], [0.477, 1.61, 7.804], [4.698, 9.013, 7.209], [1.615, 8.083, 6.996], [7.006, 4.635, 15.456], [10.373, 5.879, 9.217], [4.222, 6.594, 6.49], [0.346, 4.773, 11.457], [8.156, 3.665, 10.549], [10.227, 4.294, 7.146], [6.672, 10.283, 8.523], [4.384, 10.347, 11.332], [7.089, 10.244, 13.517], [5.058, 1.201, 6.143], [5.153, 3.742, 17.116], [3.952, 9.093, 5.745], [10.007, 10.353, 9.643], [4.401, 7.62, 5.209], [2.312, 8.982, 5.786], [0.42, 6.954, 6.923], [7.278, 9.365, 10.976], [8.428, 6.353, 7.422], [4.44, 3.449, 9.596], [5.656, 6.439, 7.232], [3.268, 2.601, 10.321], [4.059, 3.789, 8.084], [7.098, 0.129, 11.918], [7.118, 6.744, 18.843], [7.243, 3.254, 9.278], [4.502, 2.638, 5.693], [7.608, 0.792, 7.624], [0.862, 3.185, 7.621], [8.03, 2.126, 8.496], [7.658, 7.756, 10.825], [3.091, 0.673, 11.947], [1.042, 5.067, 9.994], [9.959, 5.845, 7.662], [2.048, 3.235, 6.521], [9.287, 7.89, 10.677], [10.395, 0.1, 8.057], [6.979, 7.096, 9.46], [1.39, 3.783, 9.048], [3.802, 5.15, 5.888], [4.287, 9.806, 9.777], [2.188, 7.79, 13.256], [8.996, 0.065, 7.195], [5.276, 6.55, 16.018], [6.058, 0.433, 14.675], [0.916, 9.347, 7.796], [0.403, 3.836, 12.771], [5.809, 2.577, 9.609], [4.628, 1.096, 14.264], [6.688, 1.162, 6.308], [2.409, 5.792, 10.322], [2.917, 7.122, 7.404], [7.117, 7.009, 12.114], [4.222, 2.612, 20.524], [10.164, 1.845, 15.05], [6.068, 4.451, 19.273], [6.858, 0.048, 24.854], [6.375, 5.374, 17.287], [8.387, 2.117, 17.77], [8.788, 5.825, 23.214], [9.866, 9.757, 20.1], [0.61, 6.266, 19.8], [10.052, 3.784, 22.472], [4.815, 9.821, 18.425], [4.982, 8.344, 16.94], [5.581, 6.424, 20.172], [3.145, 8.66, 16.207], [9.498, 0.484, 18.645], [2.816, 0.009, 19.127], [0.384, 2.226, 21.4], [5.386, 5.625, 23.723], [9.131, 7.322, 20.999], [5.655, 2.126, 21.912], [3.111, 1.771, 18.102], [3.699, 9.216, 23.682], [6.116, 10.066, 20.012], [10.428, 5.686, 21.824], [7.725, 7.403, 22.507], [5.104, 5.357, 13.378], [1.509, 10.371, 15.217], [5.453, 9.57, 15.332], [6.771, 4.626, 24.697], [10.2, 8.616, 15.01], [0.491, 7.326, 22.977], [5.618, 9.667, 23.663], [9.118, 6.332, 19.084], [6.355, 8.241, 20.916], [7.532, 2.491, 22.764], [6.34, 5.865, 21.961], [2.663, 5.065, 17.923], [0.386, 3.703, 16.715], [2.11, 2.288, 22.598], [1.679, 0.613, 20.656], [2.863, 0.36, 22.426], [6.184, 7.696, 23.834], [2.932, 3.385, 15.519], [1.752, 4.902, 16.108], [1.534, 3.443, 20.311], [6.504, 0.08, 22.046], [4.744, 3.912, 22.7], [0.901, 0.246, 17.876], [3.632, 6.356, 24.225], [2.966, 3.871, 21.684], [3.348, 7.49, 21.114], [1.092, 8.757, 16.646], [8.667, 9.082, 23.125], [10.011, 0.616, 22.569], [9.444, 2.011, 20.014], [9.023, 2.212, 24.803], [2.085, 8.561, 18.598], [1.959, 5.451, 22.191], [4.579, 1.102, 23.25], [2.54, 6.698, 19.391], [9.607, 7.908, 17.742], [8.3, 0.741, 23.684], [4.124, 10.392, 20.802], [10.274, 9.161, 21.918], [8.425, 3.868, 23.898], [6.646, 1.667, 20.061], [8.888, 4.752, 20.327], [3.813, 5.166, 20.184], [2.582, 7.484, 22.981], [1.577, 9.415, 22.73], [7.898, 3.243, 19.35], [3.942, 3.58, 18.723], [1.188, 6.824, 15.986], [5.091, 3.266, 14.969], [4.022, 3.194, 12.675], [8.965, 6.281, 14.167], [6.605, 3.457, 12.579], [4.519, 7.051, 18.521], [7.665, 9.686, 18.593], [9.675, 0.029, 14.31], [0.896, 4.721, 14.02], [8.154, 1.363, 11.857], [3.319, 9.587, 14.21], [7.215, 8.062, 16.443], [6.805, 6.607, 14.245], [8.752, 3.298, 15.993], [1.586, 1.8, 16.338], [2.976, 7.594, 11.225], [9.093, 10.151, 16.655], [0.2, 7.006, 13.64], [8.36, 4.78, 17.763], [6.91, 1.676, 15.26], [4.412, 9.034, 12.242]]}, "structure_after_r2SCAN": {"cell_angstrom": [10.5, 10.5, 30.0], "elements": "Si O O Si Si Si Si O O Si Si O Si O O O O O O Si O O Si O O O O Si O Si O Si O O O O O O Si O O O Si O Si O Si Si O Si O Si Si O O Si O O O O O O O Si O Si O O O O O O O O O O Hf O O O O O O Hf Hf O Hf Hf Hf Hf O Hf O O Hf Hf Hf O O O O O O Hf Hf O O O O O O O Hf O O Hf O O O O O Hf O Hf O O O O O O O Hf O Hf O Hf Hf O O O Hf O Hf Hf O Dy O O O O O Ce O O Dy O Dy Dy Dy Dy O Ce O O O", "tags": "111001111100101010001101100110101000101010111000011100101001101101110101111211211211111112111211211121221121112122111221211122121221121121112211111111111111111111111", "positions_angstrom": [[8.217, 8.425, 17.21], [4.851, 4.521, 10.664], [1.306, 8.62, 10.525], [3.596, 3.694, 6.537], [5.059, 10.08, 8.357], [7.981, 2.828, 11.988], [5.117, 4.114, 12.214], [5.598, 0.674, 11.548], [9.25, 3.142, 12.955], [2.853, 2.131, 11.783], [6.963, 6.134, 8.124], [6.933, 4.547, 8.415], [10.313, 9.16, 10.714], [4.485, 0.013, 5.146], [10.038, 9.617, 12.262], [4.47, 0.942, 7.66], [1.333, 2.407, 12.253], [0.477, 1.61, 7.804], [4.698, 9.013, 7.209], [1.615, 8.083, 6.996], [6.864, 4.32, 15.435], [10.355, 5.848, 9.224], [4.222, 6.594, 6.49], [0.173, 4.611, 11.441], [8.078, 3.61, 10.583], [10.227, 4.294, 7.146], [6.672, 10.283, 8.523], [4.338, 10.214, 11.323], [7.036, 10.106, 13.507], [5.058, 1.201, 6.143], [5.032, 3.405, 17.086], [3.952, 9.093, 5.745], [10.022, 10.381, 9.638], [4.401, 7.62, 5.209], [2.312, 8.982, 5.786], [0.42, 6.954, 6.923], [7.166, 9.222, 10.993], [8.428, 6.353, 7.422], [4.411, 3.347, 9.577], [5.656, 6.439, 7.232], [3.251, 2.44, 10.244], [4.059, 3.789, 8.084], [7.023, 0.002, 11.915], [7.057, 6.346, 18.861], [7.213, 3.241, 9.268], [4.502, 2.638, 5.693], [7.608, 0.792, 7.624], [0.862, 3.185, 7.621], [8.03, 2.126, 8.496], [7.696, 7.667, 10.834], [3.019, 0.514, 11.889], [0.955, 4.988, 10.043], [9.959, 5.845, 7.662], [2.048, 3.235, 6.521], [9.27, 7.907, 10.482], [10.395, 0.1, 8.057], [6.94, 7.013, 9.506], [1.39, 3.783, 9.048], [3.802, 5.15, 5.888], [4.28, 9.748, 9.747], [2.062, 7.62, 13.203], [8.996, 0.065, 7.195], [5.14, 6.196, 15.951], [5.977, 0.186, 14.7], [0.916, 9.347, 7.796], [0.321, 3.603, 12.707], [5.797, 2.508, 9.557], [4.542, 0.814, 14.248], [6.688, 1.162, 6.308], [2.312, 5.651, 10.498], [2.917, 7.122, 7.404], [7.42, 6.89, 12.196], [4.166, 2.181, 20.473], [10.063, 1.536, 15.027], [5.994, 4.036, 19.246], [6.8, -0.388, 24.799], [6.244, 5.044, 17.287], [8.352, 1.759, 17.696], [8.73, 5.389, 23.159], [9.76, 9.348, 20.054], [0.553, 5.886, 19.761], [9.994, 3.348, 22.418], [4.716, 9.39, 18.394], [4.874, 7.973, 16.875], [5.482, 6.023, 20.162], [3.07, 8.346, 16.124], [9.364, 0.055, 18.597], [2.747, -0.407, 19.079], [0.316, 1.787, 21.344], [5.328, 5.189, 23.669], [9.064, 6.896, 20.95], [5.596, 1.697, 21.868], [3.002, 1.356, 18.065], [3.641, 8.78, 23.627], [6.034, 9.644, 19.979], [10.37, 5.249, 21.779], [7.667, 6.967, 22.453], [5.059, 5.222, 13.327], [1.398, 10.065, 15.188], [5.434, 9.294, 15.347], [6.712, 4.19, 24.643], [10.107, 8.276, 14.945], [0.432, 6.89, 22.923], [5.56, 9.231, 23.609], [9.044, 5.938, 19.043], [6.269, 7.827, 20.887], [7.474, 2.055, 22.71], [6.28, 5.428, 21.905], [2.568, 4.681, 17.884], [0.284, 3.413, 16.658], [2.052, 1.852, 22.544], [1.609, 0.164, 20.608], [2.804, -0.076, 22.372], [6.126, 7.259, 23.779], [2.827, 3.011, 15.497], [1.689, 4.557, 16.062], [1.484, 2.996, 20.25], [6.446, -0.356, 21.992], [4.686, 3.476, 22.646], [0.763, -0.18, 17.818], [3.574, 5.92, 24.171], [2.902, 3.431, 21.65], [3.34, 7.037, 21.055], [1.029, 8.395, 16.591], [8.609, 8.646, 23.07], [9.953, 0.18, 22.514], [9.374, 1.581, 19.949], [8.965, 1.776, 24.748], [2.028, 8.14, 18.516], [1.901, 5.015, 22.137], [4.521, 0.666, 23.196], [2.472, 6.268, 19.333], [9.531, 7.521, 17.658], [8.242, 0.304, 23.63], [4.06, 9.975, 20.744], [10.213, 8.734, 21.869], [8.367, 3.431, 23.844], [6.599, 1.229, 19.996], [8.866, 4.328, 20.247], [3.725, 4.735, 20.131], [2.524, 7.047, 22.927], [1.519, 8.979, 22.675], [7.836, 2.842, 19.286], [3.856, 3.168, 18.704], [1.15, 6.489, 15.886], [4.993, 2.983, 14.95], [3.93, 3.02, 12.642], [8.968, 5.757, 14.34], [6.518, 3.265, 12.58], [4.489, 6.605, 18.431], [7.556, 9.237, 18.517], [9.588, -0.272, 14.307], [0.903, 4.427, 13.952], [8.072, 1.224, 11.765], [3.232, 9.354, 14.192], [7.142, 7.577, 16.374], [6.822, 6.278, 14.284], [8.635, 3.019, 15.947], [1.445, 1.47, 16.368], [2.887, 7.511, 11.231], [8.9, 9.768, 16.552], [0.096, 6.65, 13.648], [8.242, 4.415, 17.714], [6.777, 1.45, 15.298], [4.369, 8.89, 12.219]]}, "notes_on_the_results": {"known_limit": "Where our DFT code holds a lanthanide's 4f shell in the core, it uses pslibrary's PAW files with an added f projector. That projector was set by agreement with VASP, so a repeat in VASP isn't wholly independent. "}, "run_times": ["melt and quench of 2 cells with the learned potential PET-MAD, 64 runs (165 atoms): 2,135 to 6,013 s each on 4 vCPUs (AMD EPYC, Intel Xeon).", "r²SCAN relaxation in our DFT code, 128 runs (165 atoms): 300 to 4,334 s each on 16 vCPUs (AMD EPYC, Intel Xeon).", "HSE06 single point in our DFT code, 4 runs (165 atoms): 596 to 1,143 s each on 16 vCPUs (AMD EPYC, Intel Xeon)."]}